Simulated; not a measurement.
{"formula": "PdSeO3", "space_group": "C2/m", "property": "point defect", "of": {"defect": "Fe on Pd's site"}, "method": {"name": "r²SCAN+rVV10 supercell at one k-point, searched from several starting structures in PBEsol, relaxed in VASP, given its energies by single points in our DFT code, corrected for its size, and set against HSE06's band edges", "program": "VASP 6.6.1 for the supercells' structures, with our DFT code for their energies, our DFT code for the band edges and the permittivity, and pydefect 0.10.1 for the correction", "known_error": "Twenty-nine levels of Ti to Cu, nearly all in tetrahedral semiconductors, were 0.2 eV from measured ones on average, but both in gaps of over 3.5 eV were 0.8 too high; formation energies were 0.5 eV off for Schottky and Frenkel pairs, nearly all in halides, and a like calculation of neutral oxygen vacancies was 0.8 eV off. All those tests but the oxygen vacancies' had VASP's energies for the supercells, and not our DFT code's. The cells weren't relaxed again in our DFT code, which would usually change the energies only slightly. A capture's relaxation and emission peak are more sensitive to that."}, "notes": ["Charges from +2 to −4 were calculated, in a supercell of 50 atoms whose images lie 9.7 Å apart. There, at one mean-value k-point, away from Γ, VASP relaxed 38 defect structures with PBEsol, and then, with r²SCAN+rVV10, the best at each charge that the defect held. A relaxation stops, often at its first step in the second functional, once it is predicted to gain under 4 meV more in the first or 8 meV in the second, and that gain is counted. One that runs out of steps may have up to 50 meV left. The size correction (after Kumagai and Oba) uses a static permittivity of 5.1 to 7.6 by axis."], "caution": "Some of these results are doubtful; see the notes after them.", "values": {"host_band_gap_eV": 2.19, "stable_charges": [1, 0], "transition_levels": [{"charges": "+1/0", "above_valence_band_eV": 0.74, "below_conduction_band_eV": 1.45}], "formation_energy_with_fermi_level_at_valence_band_top_eV": {"+1": 0.52, "0": 1.27}, "formation_energy_with_fermi_level_in_mid_gap_eV": 1.27, "growth_for_these_energies": {"chemical_potentials_from_elements_at_0_K_eV": {"Fe": -3.13, "Pd": -0.3}, "in_equilibrium_with": ["the phases into which the crystal would decompose, in its place", "solid PdO from the Materials Project", "solid PdSe₂O₅ from the Materials Project", "solid PdSe from the Materials Project", "solid Fe₂O(SeO₃)₂ from the Materials Project"]}, "unpaired_electrons": {"+1": null, "0": 4}, "capture_of_a_carrier": {"charge_before": 1, "captures": "electron", "zero_phonon_line_eV": 1.45, "relaxation_energy_eV": 0.2, "mean_phonon_energy_meV": 58, "huang_rhys_factor": null, "classical_barrier_to_nonradiative_capture_eV": null, "emission_peak_if_radiative_eV": 1.25, "emission_width_at_300_K_eV": 0.28}}, "structure": {"cell": {"a": 6.582, "b": 7.082, "c": 7.017, "beta": 117.35}, "sites": [["Pd", "4e", 0.25, 0.25, 0], ["Se", "4i", 0.1691, 0, 0.3556], ["O", "4i", 0.1136, 0, 0.8655], ["O", "8j", 0.2244, 0.3083, 0.7096]], "relaxed_in": "r²SCAN+rVV10", "starting_structure": "a calculated one from the Materials Project"}, "ground_state": {"method": "r²SCAN+rVV10", "program": "our DFT code", "energy_above_hull_meV_per_atom": 7, "magnetic_order": "none"}, "notes_on_the_results": {"notes": ["Aligned by the mean electrostatic potential, HSE06's valence-band top lies 0.85 eV below r²SCAN+rVV10's, and its conduction-band bottom 0.64 eV above r²SCAN+rVV10's, whose gap is 0.70 eV with the supercell's settings. Unless it is said below, a deep level stays put while those edges move, so its depth changes by that edge's shift.", "The formation energies and levels are from single points in our DFT code with r²SCAN+rVV10, at the same k-point, on the structures that VASP relaxed: the perfect cell's and the defect's at charges of +2, +1 and 0. The elements' energies are our DFT code's too, as the chemical potentials are. The structures, the spins, the orbitals that decide which states count and the relaxation that follows a capture are VASP's. So are r²SCAN's own gap and band edges above. Any other structure's energy is VASP's, plus the two codes' difference at the nearest of those charges.", "At a charge of 0, with four unpaired electrons and 92% of the atoms' spin on one Fe, it has 4 O at 1.95 to 2.01 Å, where Pd had 4 O at 2.01 Å. At a charge of +1, with five unpaired electrons and 82% of the atoms' spin on one Fe, it has 4 O at 1.92 to 1.97 Å, where Pd had 4 O at 2.01 Å.", "By these energies the crystal can't form from O₂ at 1000 K and 1 bar (−1.10 eV for O), so, of the growths that its competing phases allow, the one that needs the least of that gas is taken, whether or not it is the best. These energies put the crystal 7 meV per atom above its competing phases of other formulas, which is within the functional's error, so it is taken as level with them, which narrows the chemical potentials' range or fixes them.", "At a charge of +1 the defect can capture an electron from the conduction-band bottom, which frees 1.45 eV. The atoms then move, by 1.4 amu^½ Å in mass-weighted distance, and give 0.20 eV to phonons, so the emission peaks at 1.25 eV. Of that relaxation, 0.10 eV is the correction for the cell's size, mostly for the ions' polarisation beyond it. The motion and its forces are only those within the cell. By the forces that set off that motion, the phonons' mean energy is 58 meV. That makes the band 0.25 eV wide at half its height in the cold, and 0.28 eV at 300 K. The classical barrier to capture and the Huang–Rhys factor are too sensitive to the small forces that were left on the initial structure to be given. Any error in HSE06's gap passes into these energies. Stiff modes rule the phonons' mean energy, so a Huang–Rhys factor made from it would be a lower bound. This isn't the light of a transition within Fe's own d or f shells, which wasn't calculated. In our tests in GaN, this method's emission peaks were 0.15 to 0.9 eV too low.", "Where Fe has a partly filled d or f shell, its levels are less sure, since r²SCAN misplaces such a shell. The spin isn't settled, since with three unpaired electrons the charge of +1 lies only about 0.10 eV higher than with five.", "With the Fermi level at the valence-band top, the formation energy is 2.75 eV at a charge of +2. By these runs that charge is never stable, and in a larger cell the defect may not keep it.", "The level (+1/0) lies inside r²SCAN's own valence band, and would leave the gap if it moved with that edge to HSE06's. An electron that might trap itself beside it wasn't sought. Only the nearest neighbours are listed, so longer bonds may be left out.", "The remaining notes are on the crystal's structure and ground state.", "In our tests on compounds of Rh, Ir, Pd, Pt or Au with oxygen or a halogen, so narrow a gap in r²SCAN+rVV10 was typically 45 to 65% narrower than HSE06's, which may itself be too wide."]}, "run_times": {"this_property": ["Our DFT code, r²SCAN single point, 2 runs (10 atoms): 7 s (64 k-points) and 10 s (288 k-points) on 4 vCPUs (AMD EPYC).", "Our DFT code, r²SCAN single point with band energies (10 atoms, 144 k-points, bands at 258 k-points): 8 s on 16 vCPUs (AMD EPYC).", "Our DFT code, r²SCAN single point with band energies, 2 runs (10 atoms, 144 k-points): 7 s (bands at 22 k-points) and 11 s (bands at 4 k-points) on 4 vCPUs.", "Our DFT code, HSE06 single point with band energies (10 atoms, 128 k-points, bands at 2 k-points): 52 s on 16 vCPUs (AMD EPYC).", "Our DFT code, r²SCAN DFPT Γ-point phonons, permittivity and Born charges with their ground state (10 atoms, 288 k-points, further k-points of its own for the field's response): 3.7 min on 16 vCPUs (Intel Xeon).", "pydefect, finite-size charge corrections, 40 runs: 2 to 3 s each on 4 vCPUs, summing to 93 s.", "Our DFT code, r²SCAN+rVV10 single point, 4 runs (50 atoms, 1 k-point): from 21 s to 66 s (spin-polarised) on 4 vCPUs (Intel Xeon), summing to 2.6 min.", "Our DFT code, r²SCAN+rVV10 single point with band energies (10 atoms, 144 k-points, bands at 4 k-points): 12 s on 4 vCPUs (Intel Xeon).", "Its runs, timed or not, include those on the perfect crystal, and any on an element, but not those behind its hull of competing phases."]}}